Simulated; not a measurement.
{"formula": "CaGaAlS4", "space_group": "Cmcm", "property": "relaxed structure and formation energy", "method": {"name": "r²SCAN", "program": "dft", "known_error": "On compounds other than oxides and halides in our tests, it missed measured formation enthalpies by 0.06 eV per atom and volumes by 1.6% on average. Its competing phases and elements may have used any of our builds. Put on one zero, their energies agreed within 0.13 meV per atom in nine of ten, but about one magnetic run in fifty ended in another state."}, "notes": ["A learned potential took the relaxation's first steps, and DFT finished it. No distortion of lower symmetry was looked for, except any that an order of spins or orbitals brings, so the crystal may be unstable against one.", "The hull is built from a list of measured and predicted phases of these elements, in the same method. Most of those were relaxed by a learned potential and then loosely by DFT, which in a few left the potential's cell as it was.", "A label such as S1 counts that element's sites, in the structure's order.", "Our list of phases has no other structure of this formula, so none was compared.", "The gap in r²SCAN is typically 20 to 30% too narrow, by our tests."], "values": {"formation_energy_eV_per_atom": -1.424, "energy_above_hull_meV_per_atom": 54, "cohesive_energy_eV_per_atom": 4.33, "band_gap_eV": 2.06, "gap_is_direct": false, "least_direct_gap_eV": 2.11, "density_g_per_cm3": 2.76, "volume_Å3_per_atom": 22.78, "magnetic_order": "none", "dimensions_of_bonding": 3, "is_polar": false, "nearest_neighbours_Å": {"Al–S": 2.25, "Ga–S": 2.27, "Ca–S": 2.81}, "neighbours": {"Ca": "6 S at 2.81 Å [CaS₆ octahedron, angles 83 to 97°]", "Ga": "4 S (2 at 2.27 and 2 at 2.32 Å) [GaS₄ tetrahedron, angles 92 to 113°]", "Al": "4 S (2 at 2.25 and 2 at 2.28 Å) [AlS₄ tetrahedron, angles 94 to 113°]", "S1": "1 Al at 2.25 Å, 1 Ga at 2.27 Å (Al–S–Ga 111°) and 1 Ca at 2.81 Å", "S2": "1 Al at 2.28 Å, 1 Ga at 2.32 Å (Al–S–Ga 87°) and 2 Ca at 2.81 Å"}, "shortest_distances_of_other_pairs_Å": {"Ga–Al": 3.15, "Ca–Ca": 3.73}, "lowest_mixture_of_other_formulas": [{"formula": "CaAl2S4", "space_group": "Fddd", "share_of_atoms": 0.5, "formation_energy_eV_per_atom": -1.638, "structure_is_from": "the Materials Project"}, {"formula": "CaGa2S4", "space_group": "Fddd", "share_of_atoms": 0.5, "formation_energy_eV_per_atom": -1.319, "structure_is_from": "the Materials Project"}], "energy_above_that_mixture_meV_per_atom": 54}, "structure": {"cell": {"a": 7.548, "b": 11.313, "c": 7.469}, "sites": [["Ca", "4a", 0, 0, 0], ["Ga", "4c", 0, 0.3591, 0.25], ["Al", "4c", 0, 0.6378, 0.25], ["S", "8f", 0, 0.2481, 0.5028], ["S", "8g", 0.2218, 0.5009, 0.25]], "relaxed_in": "r²SCAN", "before_relaxation": {"source": "a calculated one from the Alexandria database", "space_group": "Cmcm", "cell": {"a": 7.593, "b": 11.405, "c": 7.515}, "sites": [["Ca", "4a", 0, 0, 0], ["Ga", "4c", 0, 0.3591, 0.25], ["Al", "4c", 0, 0.6378, 0.25], ["S", "8f", 0, 0.2479, 0.5035], ["S", "8g", 0.2221, 0.5014, 0.25]]}}, "notes_on_the_results": {"notes": ["Through its 6 S, Ca shares edges with 2 Ca, and corners with 6 Ga and 6 Al. Through its 4 S, Ga shares an edge with 1 Al, and corners with 6 Ca and 2 Al. Through its 4 S, Al shares an edge with 1 Ga, and corners with 6 Ca and 2 Ga.", "The formation energy is relative to fcc Ca, α-Ga, fcc Al and orthorhombic S₈.", "No moments survive from a start with parallel spins.", "The band gap is indirect, from Γ to the zone-boundary point k = (0, 1, 0). The least direct gap lies at the zone-boundary point k = (0, 1, 0). Here k is in the reciprocal axes of the conventional cell."]}, "run_times": {"relaxation_and_ground_state": ["The learned potential PET-MAD, first guess at the structure, which DFT may not use (14 atoms): 11 s on 4 vCPUs (Intel Xeon).", "r²SCAN single point, 2 runs (14 atoms): 14 s (128 k-points) and 16 s (36 k-points, spin-polarised) on 4 vCPUs (AMD EPYC).", "r²SCAN relaxation (14 atoms, 36 k-points, 5 steps): 15 s on 4 vCPUs (AMD EPYC).", "r²SCAN single point with band energies (14 atoms, 36 k-points, bands at 55 k-points): 10 s on 16 vCPUs (AMD EPYC).", "r²SCAN single point with band energies (14 atoms, 36 k-points, bands at 8 k-points): 10 s on 4 vCPUs (AMD EPYC).", "Together these used 7.1 vCPU-minutes."]}}